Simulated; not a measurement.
{"formula": "GdSi", "space_group": "Pnma", "property": "relaxed structure and ground state", "method": {"name": "r²SCAN+D3", "program": "dft", "in_general": "The crystal is relaxed with density functional theory in a plane-wave PAW code, using r²SCAN+D3, with spin. That is r²SCAN, a meta-GGA functional, with the D3(BJ) correction for dispersion forces. DFT starts from a learned potential's guess (PET-MAD or PET-OMat) where that lies near the starting structure, and from the starting structure too where the guess goes far. A few collinear magnetic orders are tried wherever a moment survives, and the relaxation keeps the starting symmetry unless such an order lowers it. All this is at 0 K, for perfectly ordered crystals, without zero-point energy, spin–orbit coupling or a Hubbard U. D3 adds an attraction between pairs of atoms, whose strength goes by their elements and their numbers of neighbours. It is used with Becke–Johnson damping and without its three-body term. D4 has one, but its pair terms differ too, since they depend on charges and have other fitted numbers. In the binding between layers, chains or molecules, that difference outweighed the triples in about half of 38 crystals that we compared. For some elements the pairs' strength can change abruptly with the number of neighbours, which put steps of up to 75 meV per atom in the energies of their measured crystals as we scaled the cells. Such steps turned up with Cr, Mn, Fe, Co, Ni, Ge, Mo, Tc, Ru, Pd, In, Sn, W, Re, Tl and Pb, though seldom with some of them."}, "structure": {"cell": {"a": 7.912, "b": 3.849, "c": 5.752}, "sites": [["Gd", "4c", 0.1774, 0.25, 0.1127], ["Si", "4c", 0.0363, 0.25, 0.6218]], "relaxed_in": "r²SCAN+D3", "starting_structure": "a measured one from the Crystallography Open Database", "before_relaxation": {"space_group": "Pnma", "cell": {"a": 7.973, "b": 3.858, "c": 5.753}, "sites": [["Gd", "4c", 0.1791, 0.25, 0.1143], ["Si", "4c", 0.0371, 0.25, 0.6269]]}}, "values": {"volume_Å3_per_atom": 21.9, "density_g_per_cm3": 7.03, "formation_energy_eV_per_atom": -0.876, "band_gap_eV": 0.0, "magnetic_order": "antiferromagnetic", "net_spin_moment_μB_per_formula_unit": 0.0, "largest_atomic_spin_moment_μB": 7.2}, "measured": ["Measured at an unlisted temperature: a = 7.973 Å, b = 3.858 Å and c = 5.753 Å (Nagaki and Simon, Acta Crystallographica C, 1990; COD 9007791). The relaxed volume is 1.0% smaller. In the measured cell, the relaxed fractional coordinates put every atom within 0.03 Å of its measured place."], "notes_on_the_results": {"notes": ["Relaxed GdSi: space group Pnma, 8 atoms in the primitive cell, 21.90 Å³ per atom, 7.03 g/cm³", "Neighbours: Gd has 7 Si at 2.97 to 3.14 Å and 6 Gd (2 at 3.64 and 4 at 3.65 Å). Si has 2 Si at 2.45 Å (104° apart) and 7 Gd at 2.97 to 3.14 Å.", "Formation energy: −0.876 eV per atom, from ferromagnetic hcp Gd (space group P6_3/mmc) and Si (space group Fd-3m).", "Magnetism: undecided, since the lowest states are too close to rank with confidence. One has a net moment of 7.6 μB per formula unit, and the results here are for another, which is antiferromagnetic, with no net moment. Spins are opposed in 1/3 of the Gd–Gd pairs at 3.64 Å and in none at 3.85 Å. The moments within atomic spheres, whose radii are about 0.4 of each atom's shortest bond and so grow with it, are Gd ±7.19; Si ±0.04 and 0.00 μB.", "This is the lowest state found from 13 collinear starts. On the structure relaxed from parallel spins, rougher runs with fewer k-points give the states these energies in meV per Gd, by the share of Gd–Gd pairs that are opposed: parallel, 0; this order (half at 3.63 Å, none at 3.67 Å and half at 4.25 Å), +3.5; half at 3.63 Å, half at 3.67 Å and all at 4.25 Å, +6.7; half at 3.63 Å, half at 3.67 Å and none at 4.25 Å, +9.3; all at 3.63 Å, none at 3.67 Å and all at 4.25 Å, +36. With each relaxed and with the full k-points, this state lies 1.5 meV per Gd below parallel spins. The list leaves out further states, from +15.9 up.", "This order strains the crystal by up to 0.7% and shifts atoms by up to 0.02 Å, which is averaged out in the structure above.", "Band gap (r²SCAN+D3): none, so it is a metal. The density of states at the Fermi level, averaged over about 0.1 eV, is 0.45 per eV per atom."]}, "run_times": {"this_calculation": ["r²SCAN+D3 single point, 9 runs (8 atoms, spin-polarised): from 8 s (48 k-points) to 44 s (200 k-points, light settings) on 4 vCPUs, summing to 3.0 min.", "r²SCAN+D3 single point, 14 runs (spin-polarised): from 7 s (16 atoms, 90 k-points, light settings) to 42 s (16 atoms, 320 k-points) on 16 vCPUs, summing to 3.9 min.", "r²SCAN+D3 relaxation, 4 runs (spin-polarised): from 11 s (8 atoms, 210 k-points, 5 steps) to 57 s (16 atoms, 120 k-points, 6 steps) on 16 vCPUs, summing to 2.2 min.", "r²SCAN+D3 single point with band energies (16 atoms, 320 k-points, bands at 187 k-points, spin-polarised): 2.4 min on 16 vCPUs (Intel Xeon).", "s-dftd3, D3 dispersion energies at several volumes (8 atoms): 1 s on 4 vCPUs (Intel Xeon).", "Together these used 2.5 vCPU-hours."]}}